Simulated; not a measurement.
{"formula": "La2CoTi3O10", "space_group": "I-4m2", "property": "band gap", "method": {"name": "HSE06, without phonons or spin–orbit coupling", "program": "dft", "known_error": "In our tests on 44 magnetic insulators of 3d metals, HSE06 missed the measured gap, mostly an edge of absorption, by 0.7 eV on average, and was usually too wide."}, "notes": ["Whether the gap is direct is judged in the zone of the magnetic cell, which is twice as large as the crystal's primitive cell and folds its bands.", "Excitations within a partly filled d shell can absorb light far below this gap.", "The remaining notes are on the crystal's structure and ground state.", "r²SCAN+U can choose the wrong magnetic order, or give one to a crystal that really has none."], "values": {"band_gap_eV": 3.22, "gap_type": "direct", "least_direct_gap_eV": 3.22, "sizes_of_the_largest_moments_within_atomic_spheres_μB": {"Co": 2.6}}, "structure": {"cell": {"a": 3.819, "c": 27.241}, "sites": [["La", "4e", 0, 0, 0.4204], ["Co", "2c", 0, 0.5, 0.25], ["Ti", "2a", 0, 0, 0], ["Ti", "4e", 0, 0, 0.1561], ["O", "4e", 0, 0, 0.0712], ["O", "4e", 0, 0, 0.2218], ["O", "4f", 0, 0.5, 0.0006], ["O", "4f", 0, 0.5, 0.1415], ["O", "4f", 0, 0.5, 0.6391]], "relaxed_in": "r²SCAN+U (U = 2.3 eV on Co and 1.4 eV on Ti)", "starting_structure": "a calculated one from the Materials Project"}, "ground_state": {"method": "r²SCAN+U", "program": "dft", "energy_above_hull_meV_per_atom": 49, "band_gap_eV": 2.45, "magnetic_order": "antiferromagnetic"}, "run_times": {"this_property": ["HSE06 single point with band energies (32 atoms, 20 k-points, bands at 5 k-points, spin-polarised): 1.7 min on 16 vCPUs (AMD EPYC)."]}}